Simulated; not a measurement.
{"formula": "TiCl3", "space_group": "C2/m", "property": "band gap", "method": {"name": "HSE06, without phonons or spin–orbit coupling", "program": "dft", "known_error": "In our tests on 44 magnetic insulators of 3d metals, HSE06 missed the measured gap, mostly an edge of absorption, by 0.7 eV on average, and was usually too wide."}, "notes": ["Whether the gap is direct is judged in the zone of the magnetic cell, which is twice as large as the crystal's primitive cell and folds its bands.", "Excitations within a partly filled d shell can absorb light far below this gap.", "The remaining notes are on the crystal's structure and ground state.", "r²SCAN+U+rVV10 can choose the wrong magnetic order, or give one to a crystal that really has none.", "A U can give moments to a compound with one d electron that really has none, as it does the metal SrVO₃, and VO₂, whose ions really pair.", "With a U, an order of the d orbitals can distort a crystal far more than it really does."], "values": {"band_gap_eV": 2.59, "gap_type": "indirect", "least_direct_gap_eV": 2.66, "sizes_of_the_largest_moments_within_atomic_spheres_μB": {"Ti": 0.81}}, "structure": {"cell": {"a": 6.093, "b": 10.834, "c": 5.868, "beta": 90.01}, "sites": [["Ti", "4g", 0, 0.1607, 0], ["Cl", "4i", 0.153, 0, 0.7602], ["Cl", "8j", 0.1821, 0.3242, 0.7654]], "relaxed_in": "r²SCAN+U+rVV10 (U = 1.4 eV on Ti)", "starting_structure": "a calculated one from the Materials Project"}, "ground_state": {"method": "r²SCAN+U+rVV10", "program": "dft", "energy_above_hull_meV_per_atom": 0, "band_gap_eV": 1.7, "magnetic_order": "antiferromagnetic"}, "notes_on_the_results": {"notes": ["The remaining notes are on the crystal's structure and ground state.", "The crystal's relaxation began in space group P-31m with 8 atoms in the primitive cell, and didn't keep that symmetry."]}, "run_times": {"this_property": ["HSE06 single point with band energies (16 atoms, 18 k-points, bands at 8 k-points, spin-polarised): 24 s on 16 vCPUs (AMD EPYC)."]}}